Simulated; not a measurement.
{"formula": "YAlSi", "space_group": "Cmcm", "property": "Seebeck coefficient against doping and temperature", "of": {"carriers": "holes"}, "method": {"name": "Boltzmann equation at a constant relaxation time, on r²SCAN's bands with spin–orbit coupling", "program": "The DFT code and BoltzTraP2 26.3.1", "known_error": "In our tests on six undoped semimetals at 300 K, it had the wrong sign in four, and missed the measured coefficients by 9 to 177 μV/K. In later tests with the DFT code on ScAs and WSi₂, whose bands overlap by over 1 eV, it had the right signs, and missed their small coefficients by up to 7 μV/K. Our only test on a doped crystal whose bands overlap by over 0.1 eV in r²SCAN was Cu₃SbSe₄, which is really a semiconductor, and there it missed measured coefficients by up to 340 μV/K."}, "notes": ["Each mass is that of one parabolic band with as many holes and the same conductivity or Seebeck coefficient. Those are of the holes alone, and count the undoped crystal's own among them.", "The values without an axis are for grains of all orientations side by side.", "While one sign of carrier conducts, the coefficient depends on how the relaxation time changes with energy, and not on its length. The second set of values has scattering in proportion to the density of states, which in doped crystals missed measurements by more, nearly always falling short, and sometimes had the wrong sign. Among undoped semimetals it had the measured sign in CoSi, NbP, NbAs, TaAs and ScAs, but on r²SCAN's bands not in Fe₂VAl.", "Doping only moves the Fermi level in the static crystal's bands, which is crude at 10²¹ per cm³. Phonon drag and polarons are left out, and whether the crystal can be so doped or so heated isn't calculated."], "caution": "Some of these results are doubtful; see the notes after them.", "structure": {"cell": {"a": 3.986, "b": 10.328, "c": 5.709}, "sites": [["Y", "4c", 0, 0.3052, 0.25], ["Al", "4a", 0, 0, 0], ["Si", "4c", 0, 0.5985, 0.25]], "relaxed_in": "r²SCAN", "starting_structure": "a measured one from the Crystallography Open Database"}, "values": {"net_doping_per_cm3": [1e+18, 1e+19, 1e+20, 1e+21], "seebeck_coefficient_microvolt_per_K": {"300 K": [4, 4, 4, 3], "600 K": [7, 7, 7, 6], "900 K": [9, 9, 9, 7]}, "seebeck_coefficient_with_scattering_by_density_of_states_microvolt_per_K": {"300 K": [5, 5, 5, 2], "600 K": [3, 3, 3, 2], "900 K": [-1, -1, -1, -2]}, "seebeck_coefficient_by_axis_microvolt_per_K": {"a": {"300 K": [8, 8, 8, 6], "600 K": [14, 14, 14, 11], "900 K": [18, 18, 17, 15]}, "b": {"300 K": [3, 3, 3, 1], "600 K": [5, 5, 5, 2], "900 K": [7, 7, 7, 3]}, "c": {"300 K": [0, 0, 0, 0], "600 K": [0, 0, 0, 0], "900 K": [0, 0, 0, 0]}}, "conductivity_over_relaxation_time_1e18_per_ohm_m_s": {"300 K": [370, 370, 370, 380], "600 K": [370, 370, 370, 380], "900 K": [370, 370, 370, 380]}, "conductivity_over_relaxation_time_by_axis_1e18_per_ohm_m_s": {"a": {"300 K": [510, 510, 510, 540], "600 K": [500, 500, 510, 540], "900 K": [500, 500, 500, 530]}, "b": {"300 K": [200, 200, 200, 210], "600 K": [200, 200, 200, 200], "900 K": [200, 200, 200, 200]}, "c": {"300 K": [400, 400, 400, 400], "600 K": [400, 400, 400, 400], "900 K": [400, 400, 400, 400]}}, "undoped_seebeck_coefficient_microvolt_per_K": {"300 K": 4, "600 K": 7, "900 K": 9}, "undoped_seebeck_coefficient_with_scattering_by_density_of_states_microvolt_per_K": {"300 K": 5, "600 K": 3, "900 K": -1}, "undoped_seebeck_coefficient_by_axis_microvolt_per_K": {"a": {"300 K": 8, "600 K": 14, "900 K": 18}, "b": {"300 K": 3, "600 K": 5, "900 K": 7}, "c": {"300 K": 0, "600 K": 0, "900 K": 0}}, "undoped_conductivity_over_relaxation_time_1e18_per_ohm_m_s": {"300 K": 370, "600 K": 370, "900 K": 370}, "undoped_conductivity_over_relaxation_time_by_axis_1e18_per_ohm_m_s": {"a": {"300 K": 510, "600 K": 500, "900 K": 500}, "b": {"300 K": 200, "600 K": 200, "900 K": 200}, "c": {"300 K": 400, "600 K": 400, "900 K": 400}}, "undoped_carriers_of_each_sign_per_cm3": {"300 K": 3.3e+21, "600 K": 3.3e+21, "900 K": 3.3e+21}, "fermi_level_below_the_valence_band_top_eV": {"300 K": [0.86, 0.86, 0.87, 0.93], "600 K": [0.86, 0.86, 0.87, 0.93], "900 K": [0.86, 0.86, 0.87, 0.93]}, "conductivity_mass_in_electron_masses": {"300 K": [0.5, 0.51, 0.51, 0.53], "600 K": [0.51, 0.51, 0.51, 0.54], "900 K": [0.52, 0.52, 0.52, 0.55]}, "seebeck_mass_in_electron_masses": {"300 K": [1.1, 1.1, 1.1, 0.93], "600 K": [1.0, 1.0, 1.0, 0.91], "900 K": [0.96, 0.96, 0.95, 0.9]}, "highest_power_factor_over_relaxation_time_1e10_W_per_m_K2_s": {"300 K": 0.7, "600 K": 2.0, "900 K": 3.2}, "doping_at_that_power_factor_per_cm3": {"300 K": 1e+17, "600 K": 1e+17, "900 K": 1e+17}, "seebeck_coefficient_at_that_power_factor_microvolt_per_K": {"300 K": 4, "600 K": 7, "900 K": 9}, "overlap_of_these_bands_eV": 1.7}, "ground_state": {"method": "r²SCAN", "program": "dft", "energy_above_hull_meV_per_atom": 0, "magnetic_order": "none"}, "notes_on_the_results": {"notes": ["The undoped crystal's own electrons and holes change the coefficient by 10 μV/K or more up to 10²¹ per cm³ at 300 K, up to 10²¹ at 600 K and up to 10²¹ at 900 K, and the second set's often at heavier doping and lower temperature too. Those values hang on the overlap, and on giving electrons and holes the same relaxation time. r²SCAN can close a real gap.", "The bands have an overlap of 1.70 eV, against an overlap of 1.56 eV without spin–orbit coupling. A narrow gap or an overlap can change much with the method, and these results with it.", "Within 0.3 eV of their top, the valence bands have maxima at a point near k = (0, 0.73, 0.14) (4 valleys). Here k is in the reciprocal axes of the conventional cell. Valleys with a barrier of under 15 meV between them count as one.", "BoltzTraP2 interpolated the bands from 848 k-points that symmetry leaves distinct, and misses further points in and around the overlap by about 12 meV.", "If the real crystal has a gap, even HSE06 may leave it too narrow or closed, since the structure was relaxed without one, which can move the bonds that set it.", "The undoped values hang on the overlap, and the coefficient above all on the assumption that electrons and holes have the same relaxation time. At 900 K the two sets disagree even in its sign, so the bands alone don't settle it.", "The highest power factor is sought among the dopings of 10¹⁷ to 10²¹ per cm³ that give the coefficient the carriers' own sign, and leave the Fermi level within 0.5 eV of the overlap. At 300, 600 and 900 K it is still rising at one of those limits. At 300, 600 and 900 K its coefficient is under 100 μV/K in size, so the carriers' own conduction of heat would leave a poor thermoelectric."]}, "run_times": {"this_property": ["r²SCAN+SOC single point with band energies, 4 runs (6 atoms, 480 k-points): from 10 s (bands at 70 k-points) to 23 s (bands at 283 k-points) on 16 vCPUs (AMD EPYC), summing to 71 s.", "BoltzTraP2, band interpolation and Boltzmann transport (6 atoms, 10 bands, 848 irreducible k-points): 33 s on 4 vCPUs (Intel Xeon).", "BoltzTraP2, band interpolation and search for valleys (6 atoms, 10 bands, 848 irreducible k-points): 27 s on 4 vCPUs (Intel Xeon).", "Together these used 23 vCPU-minutes."]}}